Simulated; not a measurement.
{"formula": "Sr2TaPt7P3", "space_group": "I-4m2", "property": "relaxed structure and formation energy", "method": {"name": "r²SCAN", "program": "our DFT code", "known_error": "On compounds other than oxides and halides in our tests, it missed measured formation enthalpies by 0.06 eV per atom and volumes by 1.6% on average. Its competing phases and elements may have used any of our builds. Put on one zero, their energies agreed within 0.13 meV per atom in nine of ten, but about one magnetic run in fifty ended in another state."}, "notes": ["A learned potential took the relaxation's first steps, and DFT finished it. No distortion of lower symmetry was looked for, except any that an order of spins or orbitals brings, so the crystal may be unstable against one.", "The values with spin–orbit coupling rest on a further run, with no atom moved. All the others leave it out. In our tests on six compounds, our DFT code and VASP differed by 0.01 eV per atom on average in the coupling's effect on the formation energy.", "The hull is built from a list of measured and predicted phases of these elements, in the same method. Most of those were relaxed by a learned potential and then loosely by DFT, which in a few left the potential's cell as it was.", "In our tests the cohesive energies of 22 transition metals missed by 0.4 eV per atom on average, and a compound carries its elements' errors in proportion.", "The states at the Fermi level are averaged over about 0.1 eV.", "A label such as Pt1 counts that element's sites, in the structure's order.", "Our list of phases has no other structure of this formula, so none was compared."], "values": {"formation_energy_eV_per_atom": -0.936, "energy_above_hull_meV_per_atom": 31, "cohesive_energy_eV_per_atom": 5.66, "band_gap_eV": 0.0, "states_at_fermi_level_per_eV_per_atom": 0.47, "unenhanced_sommerfeld_coefficient_mJ_per_K2_per_mol_of_atoms": 1.1, "density_g_per_cm3": 13.06, "volume_Å3_per_atom": 17.76, "magnetic_order": "none", "formation_energy_with_spin_orbit_eV_per_atom": -0.91, "band_gap_with_spin_orbit_eV": 0.0, "states_at_fermi_level_with_spin_orbit_per_eV_per_atom": 0.47, "dimensions_of_bonding": 3, "is_polar": false, "nearest_neighbours_Å": {"Pt–P": 2.36, "Pt–Pt": 2.78, "Ta–Pt": 2.78, "Sr–P": 3.07}, "neighbours": {"Sr": "6 P (2 at 3.07 and 4 at 3.17 Å) and 4 Pt at 3.12 Å [SrP₆ trigonal prism]", "Ta": "12 Pt (4 at 2.78, 4 at 2.79 and 4 at 2.91 Å) [cuboctahedron]", "Pt1": "8 Pt (4 at 2.78 and 4 at 2.79 Å) and 4 Ta at 2.91 Å", "Pt2": "3 P (2 at 2.36 and 1 at 2.37 Å) [PtP₃ trigonal plane]", "Pt3 and Pt4": "2 P at 2.49 to 2.50 Å (111 to 112° apart), 2 Ta at 2.78 to 2.79 Å and 6 Pt at 2.78 to 2.91 Å", "P1": "4 Pt at 2.36 Å and 4 Sr at 3.07 Å", "P2": "5 Pt (1 at 2.37, 2 at 2.49 and 2 at 2.50 Å) and 4 Sr at 3.17 Å"}, "lowest_mixture_of_other_formulas": [{"formula": "TaPt3", "space_group": "P2_1/m", "share_of_atoms": 0.308, "formation_energy_eV_per_atom": -0.769, "structure_is_from": "the Materials Project"}, {"formula": "SrPt3P", "space_group": "P4/nmm", "share_of_atoms": 0.269, "formation_energy_eV_per_atom": -0.937, "structure_is_from": "our own calculations"}, {"formula": "SrPtP", "space_group": "P2_13", "share_of_atoms": 0.254, "formation_energy_eV_per_atom": -1.261, "structure_is_by_analogy": true}, {"formula": "SrPt4P6", "space_group": "C2/c", "share_of_atoms": 0.169, "formation_energy_eV_per_atom": -0.93, "structure_is_from": "the Materials Project"}], "energy_above_that_mixture_meV_per_atom": 31}, "structure": {"cell": {"a": 4.119, "c": 27.203}, "sites": [["Sr", "4e", 0, 0, 0.1662], ["Ta", "2a", 0, 0, 0], ["Pt", "2b", 0, 0, 0.5], ["Pt", "4e", 0, 0, 0.2923], ["Pt", "4f", 0, 0.5, 0.0686], ["Pt", "4f", 0, 0.5, 0.5691], ["P", "2c", 0, 0.5, 0.25], ["P", "4e", 0, 0, 0.3796]], "relaxed_in": "r²SCAN", "before_relaxation": {"source": "a calculated one, made by putting other elements into a structure from the Materials Project or the Crystallography Open Database and relaxing it with the learned potential PET-OMat", "space_group": "I-4m2", "cell": {"a": 4.143, "c": 27.315}, "sites": [["Sr", "4e", 0, 0, 0.1666], ["Ta", "2a", 0, 0, 0], ["Pt", "2b", 0, 0, 0.5], ["Pt", "4e", 0, 0, 0.2924], ["Pt", "4f", 0, 0.5, 0.0693], ["Pt", "4f", 0, 0.5, 0.5699], ["P", "2c", 0, 0.5, 0.25], ["P", "4e", 0, 0, 0.3793]]}}, "notes_on_the_results": {"notes": ["Through its 6 P, Sr shares faces with 2 Sr, edges with 2 Sr and 9 Pt, and corners with 8 Sr (Sr–P–Sr 123 to 134°) and 10 Pt. Through its 3 P, Pt2 shares edges with 5 Sr, and corners with 2 Sr and 10 Pt (Pt–P–Pt 104 to 124°). Through their 2 P, Pt3 and Pt4 each share edges with 2 Sr, and corners with 4 Sr and 8 Pt (Pt–P–Pt 72 to 124°). That count leaves out Ta.", "The formation energy is relative to fcc Sr (ferromagnetic in r²SCAN, unlike the real metal; the moments lower that metal by about 8 meV per Sr atom), bcc Ta, fcc Pt and black P (measured enthalpies usually start from red P or else from white P, which lies higher).", "No lower state came from starting with parallel spins."]}, "run_times": {"relaxation_and_ground_state": ["The learned potential PET-MAD, first guess at the structure, which DFT may not use (13 atoms): 10 s on 4 vCPUs (AMD EPYC).", "Our DFT code, r²SCAN single point, 5 runs (13 atoms): from 21 s (144 k-points, light settings) to 40 s (144 k-points, spin-polarised, light settings) on 4 vCPUs (AMD EPYC), summing to 2.5 min.", "Our DFT code, r²SCAN relaxation (13 atoms, 243 k-points, 4 steps): 13 s on 16 vCPUs (AMD EPYC).", "Our DFT code, r²SCAN single point with band energies (13 atoms, 200 k-points, bands at 106 k-points): 15 s on 16 vCPUs (AMD EPYC).", "Our DFT code, r²SCAN single point with density of states (13 atoms, 147 k-points, 1,176-point k-mesh for the density of states): 16 s on 16 vCPUs (AMD EPYC).", "Our DFT code, r²SCAN+SOC single point with density of states (13 atoms, 147 k-points, 1,176-point k-mesh for the density of states): 50 s on 16 vCPUs (AMD EPYC).", "Together these used 36 vCPU-minutes."]}}